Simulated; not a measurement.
{"what": "The passage of one Na atom through monolayer 1H-MoS₂ with O in place of one S of the upper face.", "series": ["Metals through monolayer 1H-MoS₂ with O in place of one S of the upper face (the metal changes)", "Na through openings in monolayer 1H-MoS₂ (the opening changes)", "Na through sheets with O in place of one chalcogen of the upper face (the sheet changes)"], "method": "Plane-wave PAW DFT in our DFT code, with a smooth cutoff about 540 eV, Gaussian smearing of 0.01 eV, a dipole correction and a search for lower electronic states at each minimum and top. Structures, and every value that names no other method, are from r²SCAN+rVV10 on Γ alone, at its own lattice constant. The values of HSE06+rVV10, rev-vdW-DF2, RPBE are single points at those structures, and not their own minima or saddles. HSE06's rVV10 has our DFT code's own fitted damping. RPBE has no dispersion. Each value under energies includes the change that r²SCAN+rVV10 gave on a Γ-centred 3×3 k-mesh. The periodic cell is neutral, with one guest, and the sheet free-standing, with no substrate, metal film or field. Energies are static, with no zero-point or thermal terms, and with collinear spin and no spin–orbit coupling.", "search": "The learned potential PET-MAD-S 1.6 proposed the structures: it dropped the atom on up to ten spots of each face (or of one, where they're alike) and put it at 16 random places in the sheet, all within 2.4 Å of the defect's middle, and relaxed 14 ways through, of which 3 had their minima relaxed in DFT. The minima and tops given here were then relaxed in r²SCAN+rVV10, with every atom free and the cell fixed, the tops by a climbing elastic band. The atom was also dropped into the widest channel in r²SCAN+rVV10 itself. The path is the lowest over all those hops, which may be joined through copies by symmetry. Hops that looked far lower than the highest weren't climbed. No path was tried on which the atom stays behind in place of one of the sheet's, so a lower route may exist. The landings and the path were chosen on the coarser k-mesh. In choosing the deepest minimum, one more within 0.15 eV of the lowest was also compared on the finer one.", "lab_check": "The barriers are unchecked, as we found no measured one for a metal's passage through a known opening. Against related measurements, mostly on supported sheets or bulk crystals, r²SCAN+rVV10 missed two of our marks. Taking a top under the free atom's energy plus 0.3 eV as passable, it gave 4 of 5 reported outcomes (3 of them inferred with DFT's help), but not the only one that was blocked, Au at bilayer silica. For K on graphene it gave a binding 46% (0.46 eV) stronger, and a height just over 7% lower, than those on graphite, against marks of 25% and 7%. It met our marks on 6 bond lengths in graphene's holes (1.2% off on average; 4 are EXAFS fits of N-doped carbon powders) and on adatoms' sites and magnetism (5 of 6 right, but not Co's site).", "known_errors": "The search can miss a lower path or minimum. A second one, with other random starts and twice the effort, moved 5 of 58 random cases' barriers by over 0.1 eV: one down by 0.4 eV (53%), and four up by 8 to 14%. Another learned potential led DFT to a barrier over 0.1 eV lower in 2 of 27 (by 4 to 5%), and to such a deeper minimum in 1 of 28 (by 7% of its binding). Cells about twice as large moved 10 barriers by 0.05 eV on average (1.5% of their mean, but 45% of the smallest), and their binding energies by up to 7%, though the cases that depend most on the k-mesh weren't among them. In 4 cases VASP, on the same structures, differed by up to 0.02 eV in the barrier (at most 8%) and up to 0.13 eV in the binding energy (29% of that one).", "definitions": "A minimum counts if the guest has pulled none of the sheet's atoms from its place and lies within 3.2 Å of the defect's axis, or else only where no other was found. A landing is the lowest such one that an atom dropped from that side relaxed into, which can lie within the sheet, or at which the proposed paths stopped at over 2.1 Å from the middle on that side, if the way from there has the same top. A barrier is the path's top over that landing, so it leaves out the energy to get away again afterwards. The binding energy is the free atom's and the empty sheet's, less that of the deepest minimum that counts, which needn't lie on the path. A height is over the sheet's middle plane, as that lies about the atom. The solid metal is bcc Na.", "empty_sheet": {"cell": "Mo27S53O1", "unstrained_lattice_constant_A": 3.172, "faces_are_alike": false, "widest_straight_channel_radius_to_the_nuclei_A": 1.78, "cell_moment_muB": {"r²SCAN+rVV10": 0.0, "HSE06+rVV10": 0.0, "rev-vdW-DF2": 0.0, "RPBE": 0.0}, "highest_filled_and_lowest_empty_level_from_the_upper_vacuum_eV": {"r²SCAN+rVV10": [-6.13, -4.46], "HSE06+rVV10": [-6.46, -4.34]}, "about": "This is the lowest form that was found from starts near the plain cut. One whose atoms have hopped to other sites could be lower.", "largest_move_as_the_opening_relaxed_A": 0.18}, "free_atom_moment_muB": {"r²SCAN+rVV10": 1.0, "HSE06+rVV10": 1.0, "rev-vdW-DF2": 1.0, "RPBE": 1.0}, "energies": {"barrier_from_above_eV": {"r²SCAN+rVV10": 7.76, "HSE06+rVV10": 7.45, "rev-vdW-DF2": 7.64, "RPBE": 7.75}, "barrier_from_below_eV": {"r²SCAN+rVV10": 7.36, "HSE06+rVV10": 7.05, "rev-vdW-DF2": 7.25, "RPBE": 7.41}, "binding_energy_eV": {"r²SCAN+rVV10": 1.91, "HSE06+rVV10": 1.88, "rev-vdW-DF2": 1.58, "RPBE": 1.22}, "top_over_the_free_atom_eV": {"r²SCAN+rVV10": 5.85, "HSE06+rVV10": 5.57, "rev-vdW-DF2": 6.06, "RPBE": 6.52}, "deepest_minimum_over_the_solid_metal_eV": {"r²SCAN+rVV10": -0.78}, "top_over_the_solid_metal_eV": {"r²SCAN+rVV10": 6.98}, "deepest_minimum_over_an_adatom_on_the_perfect_sheet_eV": {"r²SCAN+rVV10": -0.42, "HSE06+rVV10": -0.42, "rev-vdW-DF2": -0.4, "RPBE": -0.35}, "top_over_an_adatom_on_the_perfect_sheet_eV": {"r²SCAN+rVV10": 7.34, "HSE06+rVV10": 7.03, "rev-vdW-DF2": 7.24, "RPBE": 7.39}}, "agreement": {"barrier_from_above": "The 4 functionals span 0.31 eV (4% of r²SCAN+rVV10's value), and agree on the sign.", "binding_energy": "The 4 functionals span 0.69 eV (36% of r²SCAN+rVV10's value), and agree on the sign.", "top_over_the_free_atom": "The 4 functionals span 0.95 eV (16% of r²SCAN+rVV10's value), and agree on the sign."}, "rates": {"about": "log₁₀ of the passages a second of an atom at the upper landing, by Arrhenius's law with an assumed, and not calculated, attempt frequency of 10¹³ per second. It leaves out getting away on the far side, and the atom's leaving by easier ways.", "at_100_C": {"r²SCAN+rVV10": -91.8, "HSE06+rVV10": -87.6, "rev-vdW-DF2": -90.2, "RPBE": -91.7, "spread_in_decades": 4.2}, "at_400_C": {"r²SCAN+rVV10": -45.1, "HSE06+rVV10": -42.8, "rev-vdW-DF2": -44.2, "RPBE": -45.0, "spread_in_decades": 2.3}}, "landing_from_above": {"height_A": 3.13, "nearest_neighbours_A": {"O": [2.2], "S": [2.9, 2.9]}, "guest_hirshfeld_moment_muB": 0.0, "guest_bader_charge_e": 0.92, "largest_move_of_a_sheet_atom_A": 0.02, "cell_moment_muB": {"r²SCAN+rVV10": 1.0, "HSE06+rVV10": 1.0, "rev-vdW-DF2": 1.0, "RPBE": 1.0}, "about_the_moments": "On the finer k-mesh r²SCAN+rVV10 gives the cell 0.56 μB, so these moments, and the splitting of any levels, come partly from the coarser one.", "highest_filled_and_lowest_empty_level_from_the_upper_vacuum_eV": {"r²SCAN+rVV10": [-3.9, -3.83], "HSE06+rVV10": [-4.01, -3.72]}}, "landing_from_below": {"height_A": -3.61, "nearest_neighbours_A": {"S": [2.75, 2.75, 2.77]}, "guest_hirshfeld_moment_muB": 0.0, "guest_bader_charge_e": 0.91, "largest_move_of_a_sheet_atom_A": 0.03, "cell_moment_muB": {"r²SCAN+rVV10": 1.0, "HSE06+rVV10": 1.0, "rev-vdW-DF2": 1.0, "RPBE": 1.0}, "about_the_moments": "On the finer k-mesh r²SCAN+rVV10 gives the cell 0.56 μB, so these moments, and the splitting of any levels, come partly from the coarser one.", "highest_filled_and_lowest_empty_level_from_the_upper_vacuum_eV": {"r²SCAN+rVV10": [-4.57, -4.49], "HSE06+rVV10": [-4.7, -4.38]}}, "top_of_the_path": {"height_A": -0.14, "nearest_neighbours_A": {"O": [2.02], "Mo": [2.3, 2.75, 2.78, 3.26, 3.35], "S": [2.42, 2.82, 2.83]}, "guest_hirshfeld_moment_muB": 0.01, "guest_bader_charge_e": 0.79, "sheet_bonds_opened": ["Mo–O from 2.06 to 4.06 Å", "Mo–S from 2.41 to 4.44 Å"], "sheet_bonds_made": ["Mo–S from 4.07 to 2.48 Å", "Mo–S from 4.02 to 2.49 Å"], "largest_move_of_a_sheet_atom_A": 1.68, "cell_moment_muB": {"r²SCAN+rVV10": 1.0, "HSE06+rVV10": 1.0, "rev-vdW-DF2": 1.0, "RPBE": 1.0}, "highest_filled_and_lowest_empty_level_from_the_upper_vacuum_eV": {"r²SCAN+rVV10": [-5.58, -5.21], "HSE06+rVV10": [-5.84, -5.04]}, "energy_of_bending_the_sheet_alone_eV": 6.92}, "path": {"about": "From above to below, in r²SCAN+rVV10, without the finer mesh. Energies count from the landing from above, and the images' include the smearing's entropy.", "steps": [{"minimum_eV": 0.0, "height_A": 3.13, "nearest_neighbours_A": {"O": [2.2], "S": [2.9, 2.9]}}, {"hop": "climbed", "top_eV": 7.83, "images_height_A": [3.13, 2.97, 2.51, 1.13, -0.14, -1.53, -2.93, -3.46, -3.61], "images_eV": [0.0, 0.67, 4.68, 6.98, 7.83, 7.16, 5.41, 4.17, 0.4], "images_cell_moment_muB": [1.0, 1.0, 1.0, 1.0, 1.0, 1.0, 1.0, 1.0, 1.0]}, {"minimum_eV": 0.4, "height_A": -3.61, "nearest_neighbours_A": {"S": [2.75, 2.75, 2.77]}}], "crosses_this_far_from_the_axis_A": 1.1, "higher_paths_tops_eV": [8.53, 9.04]}, "structures": {"about": "Cartesian positions in Å, from r²SCAN+rVV10, of the guest and of 24 of the sheet's atoms about its way.", "cell": [[14.276, 8.242, 0.0], [-14.276, 8.242, 0.0], [0.0, 0.0, 17.0]], "empty": ["Mo 3.16 -1.82 -0.02", "Mo 1.52 0.88 -0.08", "S 3.10 0.01 1.53", "S 3.17 0.01 -1.58", "S -4.75 2.74 1.57", "S -4.76 2.75 -1.55", "Mo -1.52 0.88 -0.08", "O 0.00 0.00 1.00", "S 0.00 0.00 -1.73", "Mo -3.17 3.65 0.00", "S -1.55 2.68 1.53", "S -1.60 2.74 -1.58", "Mo 0.00 3.64 -0.02", "S 1.55 2.68 1.53", "S 1.60 2.74 -1.58", "Mo -3.16 -1.82 -0.02", "S -1.54 -2.68 1.53", "S -1.57 -2.75 -1.58", "Mo 0.00 -1.75 -0.08", "S 1.54 -2.68 1.53", "S 1.57 -2.75 -1.58", "Mo -4.74 0.92 0.00", "S -3.10 0.01 1.53", "S -3.17 0.01 -1.58"], "landing_from_above": ["Na -0.68 -0.38 3.06", "Mo 3.16 -1.82 -0.03", "Mo 1.54 0.89 -0.09", "S 3.10 0.01 1.52", "S 3.18 0.01 -1.59", "S -4.75 2.75 1.57", "S -4.77 2.75 -1.54", "Mo -1.53 0.89 -0.09", "O 0.01 0.00 1.01", "S 0.00 0.00 -1.73", "Mo -3.17 3.65 0.01", "S -1.55 2.68 1.52", "S -1.60 2.75 -1.58", "Mo 0.01 3.65 -0.03", "S 1.56 2.68 1.52", "S 1.60 2.75 -1.59", "Mo -3.16 -1.83 -0.03", "S -1.55 -2.69 1.52", "S -1.58 -2.76 -1.58", "Mo 0.00 -1.77 -0.09", "S 1.55 -2.68 1.52", "S 1.58 -2.76 -1.58", "Mo -4.75 0.93 0.01", "S -3.10 0.00 1.52", "S -3.18 0.01 -1.58"], "landing_from_below": ["Na -1.70 0.98 -3.67", "Mo 3.16 -1.82 -0.03", "Mo 1.54 0.89 -0.08", "S 3.10 0.01 1.52", "S 3.18 0.01 -1.58", "S -4.75 2.74 1.56", "S -4.78 2.76 -1.55", "Mo -1.52 0.87 -0.08", "O 0.01 -0.01 0.97", "S 0.02 -0.01 -1.74", "Mo -3.18 3.66 0.00", "S -1.56 2.68 1.51", "S -1.60 2.76 -1.57", "Mo 0.02 3.65 -0.03", "S 1.56 2.68 1.52", "S 1.61 2.75 -1.58", "Mo -3.15 -1.84 -0.03", "S -1.54 -2.69 1.52", "S -1.58 -2.77 -1.58", "Mo 0.00 -1.77 -0.08", "S 1.54 -2.69 1.52", "S 1.58 -2.76 -1.58", "Mo -4.76 0.93 0.00", "S -3.10 0.01 1.51", "S -3.19 0.00 -1.57"], "top_of_the_path": ["Na -0.99 0.55 -0.20", "Mo 3.31 -1.91 -0.07", "Mo 1.78 0.70 -0.15", "S 3.28 -0.10 1.50", "S 3.41 -0.09 -1.66", "S -4.68 2.70 1.54", "S -4.68 2.70 -1.45", "Mo -2.97 1.70 0.05", "O 0.48 -0.25 0.94", "S 0.47 -0.25 -1.94", "Mo -3.15 4.12 0.04", "S -1.62 2.93 1.59", "S -1.65 2.94 -1.54", "Mo 0.01 3.75 0.01", "S 1.53 2.56 1.47", "S 1.55 2.68 -1.57", "Mo -3.19 -1.85 0.00", "S -1.45 -2.61 1.48", "S -1.54 -2.70 -1.59", "Mo 0.23 -1.91 -0.15", "S 1.71 -2.78 1.50", "S 1.76 -2.89 -1.65", "Mo -5.16 0.66 0.04", "S -3.38 -0.05 1.60", "S -3.41 -0.03 -1.56"]}, "run_times": ["relaxation with r²SCAN+rVV10 in our DFT code (3 atoms): 6 s on 8 vCPUs (AMD EPYC).", "starting structures, relaxed by the learned potential PET-MAD-S 1.6 (81 atoms): 47 s on 4 vCPUs (AMD EPYC).", "r²SCAN+rVV10 relaxations in our DFT code, with searches for lower electronic states, 12 runs (81 to 82 atoms): 110 to 1,286 s each on 16 vCPUs (AMD EPYC).", "a search for resting places and paths, by the learned potential PET-MAD-S 1.6 (82 atoms): 1,423 s on 8 vCPUs (AMD EPYC).", "r²SCAN+rVV10 climbing elastic band in our DFT code, with a search for lower electronic states at its top, 3 runs (82 atoms): 1,741 to 2,242 s each on 16 vCPUs (AMD EPYC).", "single points in our DFT code, with searches for lower electronic states, by r²SCAN+rVV10, rev-vdW-DF2, RPBE, 6 runs (1 to 82 atoms): 58 to 3,348 s each on 16 vCPUs (AMD EPYC, Intel Xeon 6975P-C).", "HSE06+rVV10 single point in our DFT code, started from r²SCAN+rVV10's, with searches for lower electronic states, 5 runs (1 to 82 atoms): 13 to 136 s each on one H200.", "single points in our DFT code, with searches for lower electronic states, by r²SCAN+rVV10 (81 atoms): 252 s on 16 vCPUs (AMD EPYC).", "r²SCAN+rVV10 relaxation of the solid metal in our DFT code (1 atoms): 17 s on 8 vCPUs (AMD EPYC)."]}